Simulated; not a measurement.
{"formula": "In4AsP3", "space_group": "P-43m", "property": "a dopant's or impurity's charge states, levels and formation energy", "of": {"defect": "interstitial Ar"}, "series": ["Guests between the atoms in In4AsP3 (P-43m)", "Ar between the atoms in different crystals"], "results": {"r²SCAN+rVV10": {"method": {"name": "r²SCAN+rVV10 supercell at one k-point, searched from several starting structures in PBEsol, corrected for its size, and set against HSE06's band edges, with the energies of the states that are stable or nearly so from a larger supercell of 96 atoms at four k-points", "program": "VASP 6.6.1 for the supercells and the alignment of the band edges, and our DFT code for the host's permittivities, gap in HSE06 and competing phases, with our own scripts for the search, the relaxations and the size correction", "known_error": "As it's run here, against 10 measured levels of interstitials (all in Si or Ge), this method was 0.08 eV off on average, or 7% of the gap (18% at worst), where guessing mid-gap is 27% off. Any that it didn't find in the gap (2) count as at its edge. That passed our mark. The tests of the method as it's run here weren't blind: the calculation, and our rules for which values count, were refined after results on those cases had been seen, though nothing was fitted to them. Formation energies were checked only for 8 interstitial 3d metals in Si, and were 0.43 eV (16%) from measured ones on average, and mostly too low.", "formation_energies": "They are VASP's, all lowered by 0.05 eV, which is our DFT code's difference from it on single points at a charge of 0, each with its own elements. That is because VASP's PAW files here are lighter."}, "values": {"host_band_gap_in_HSE06_eV": 1.15, "stable_charges": [2, 0], "transition_levels": [{"charges": "+2/0", "above_valence_band_eV": 0.25, "below_conduction_band_eV": 0.9}], "formation_energy_with_fermi_level_at_valence_band_top_eV": {"+2": 3.0, "+1": 3.66, "0": 3.49}, "formation_energy_with_fermi_level_in_mid_gap_eV": 3.49, "growth_for_these_energies": {"favours_the_defect": "most", "chemical_potentials_from_elements_at_0_K_eV": {"Ar": 0.0}, "in_equilibrium_with": ["elemental Ar"]}, "capture_of_a_carrier": {"check_of_the_relaxation_energy": {"method": "r²SCAN+rVV10 in VASP, on its own structures, corrected for each cell's size", "in_the_first_supercell_at_one_k_point_eV": 0.97, "in_96_atoms_with_four_k_points_eV": 0.99, "doubt": "With the atoms held in the first supercell, that method's carrier may be mixed with its band, so that value isn't settled."}, "charge_before": 1, "captures": "hole", "zero_phonon_line_eV": 0.66, "relaxation_energy_eV": null, "mean_phonon_energy_meV": null, "huang_rhys_factor": null, "classical_barrier_to_nonradiative_capture_eV": null, "emission_peak_if_radiative_eV": null, "emission_width_at_300_K_eV": null}}, "bader_charges": {"method": "Bader's partition of r²SCAN+rVV10's density in our DFT code, on VASP's structures and spins, in units of e. They are usually much smaller than formal charges.", "by_the_cell's_charge": {"+2": {"guest": -0.07, "nearest_neighbours": [{"element": "In", "count": 3, "mean_charge": 0.95, "in_the_perfect_crystal": 0.93}, {"element": "As", "count": 1, "mean_charge": -0.79, "in_the_perfect_crystal": -0.86}, {"element": "P", "count": 1, "mean_charge": -0.65, "in_the_perfect_crystal": -0.96}]}, "0": {"guest": -0.14, "nearest_neighbours": [{"element": "In", "count": 4, "mean_charge": 0.96, "in_the_perfect_crystal": 0.93}, {"element": "As", "count": 2, "mean_charge": -0.85, "in_the_perfect_crystal": -0.86}, {"element": "P", "count": 4, "mean_charge": -0.95, "in_the_perfect_crystal": -0.96}]}}}, "second_code": {"method": "Our DFT code repeated the stable states in r²SCAN+rVV10 as single points on VASP's structures and spins, with its own PAW files and its own energies of the elements. It then searched each for a lower electronic state, with the spin free and the atoms held. The structures, the band edges, any change in a larger supercell and any hydrogen-like estimate are taken from the first calculation, so those aren't checked.", "levels_above_valence_band": {"(+2/0)": {"VASP_eV": 0.25, "dft_eV": 0.25, "difference_as_percent_of_the_gap": 0.3}}, "formation_energy_from_the_elements_in_mid_gap": {"VASP_eV": 3.54, "dft_eV": 3.49, "difference_as_percent": -1.3}, "search_by_charge": {"+2": "It found no state more than 0.05 eV lower.", "0": "It found no state more than 0.05 eV lower."}}, "g0w0": {"method": "Our DFT code ran G₀W₀ from r²SCAN, without spin–orbit coupling, on the host's own cell, with a k-mesh of 3×3×3, and on the defect's closed shells, with the supercell's 48 sites and one k-point. A closed shell's quasiparticle gives the level with the atoms held, and our own code corrects that for the cell's size, taking its charge as a point. VASP's energy of the relaxation that follows is added where an electron leaves, and subtracted where one arrives. A level that takes several electrons at once is the mean of its steps. These levels weren't converged in the cell's size or checked against measurements, and a d or f level can depend strongly on the functional from which G₀W₀ starts.", "levels": {"(+2/0)": {"r²SCAN+rVV10's_level_as_percent_of_HSE06's_gap": 21, "no_value_in_G₀W₀": "Some of the charge went to a band."}}}}, "HSE06": {"method": {"name": "HSE06 supercell at one k-point, with the atoms relaxed from where r²SCAN+rVV10 left them after a search in PBEsol, and corrected for its size, with r²SCAN+rVV10's changes of energy in a larger supercell of 96 atoms at four k-points", "program": "Our DFT code, after the semilocal runs in VASP 6.6.1, with our own scripts for the search, the relaxations and the size correction", "known_error": "As it's run here, against 9 measured levels of interstitials (all in Si or Ge), this method was 0.13 eV off on average, or 12% of the gap (28% at worst), where guessing mid-gap is 26% off. Any that it didn't find in the gap (2) count as at its edge. That missed our pass mark, since it lacked over a fifth of the levels. It gave no value for 1 more. The tests of the method as it's run here weren't blind: the calculation, and our rules for which values count, were refined after results on those cases had been seen, though nothing was fitted to them."}, "values": {"host_band_gap_eV": 1.15, "stable_charges": [2, 0], "transition_levels": [{"charges": "+2/0", "above_valence_band_eV": 0.29, "below_conduction_band_eV": 0.86}]}}, "DD-RSH-CAM": {"method": {"name": "DD-RSH-CAM supercell at one k-point, with the atoms relaxed from where r²SCAN+rVV10 left them after a search in PBEsol, and corrected for its size, with r²SCAN+rVV10's changes of energy in a larger supercell of 96 atoms at four k-points", "program": "Our DFT code, after the semilocal runs in VASP 6.6.1, with our own scripts for the search, the relaxations and the size correction", "known_error": "As it's run here, against 9 measured levels of interstitials (all in Si or Ge), this method was 0.23 eV off on average, or 20% of the gap (54% at worst), and mostly too high, where guessing mid-gap is 26% off. Any that it didn't find in the gap (2) count as at its edge. That missed our pass mark, since it lacked over a fifth of the levels. It gave no value for 1 more. The tests of the method as it's run here weren't blind: the calculation, and our rules for which values count, were refined after results on those cases had been seen, though nothing was fitted to them."}, "values": {"host_band_gap_eV": 1.18, "stable_charges": [2, 0], "transition_levels": [{"charges": "+2/0", "above_valence_band_eV": 0.31, "below_conduction_band_eV": 0.87}]}}}, "formation_energy_from_the_elements_in_mid_gap": {"about": "The guest comes from its element at 0 K, and any atom that it replaces returns to its own, so no compound limits their chemical potentials. The Fermi level is in the middle of HSE06's gap, and each method has its own lowest charge there. The elements have r²SCAN's structures and magnetic orders in each method, but for weak moments and moves worth under 0.05 eV, and any change that r²SCAN found in a larger supercell is added in each. Unless it's noted otherwise, the r²SCAN and rev-vdW-DF2 values are VASP's, shifted by our DFT code's difference from it on single points in r²SCAN. The HSE06 value comes from the same code and supercells as its levels, with no dispersion forces. The rev-vdW-DF2 value comes from single points in VASP on r²SCAN's structures and spins, at each charge within 0.5 eV of the lowest in r²SCAN. HSE06's and rev-vdW-DF2's formation energies haven't been checked against measurements.", "r²SCAN+rVV10": {"program": "VASP, shifted towards our DFT code", "charge": 0, "energy_eV": 3.49}, "HSE06": {"program": "our DFT code", "charge": 0, "energy_eV": 3.91, "by_charge_with_fermi_level_at_valence_band_top_eV": {"+2": 3.33, "0": 3.91}}, "rev-vdW-DF2": {"program": "VASP, shifted towards our DFT code", "charge": 0, "energy_eV": 3.42}, "agreement": {"on_the_sign": "they agree", "spread_eV": 0.49, "spread_as_percent_of_the_mean_size": 14}}, "explaining_quantities": {"about": "These are for the first supercell, and the charges that came out stable, except those whose energy is only an estimate. Each functional relaxes from the last one's structure, and stops once it's predicted to gain under 8 meV more (16 in r²SCAN, after its first step), so distances may be a few hundredths of an Å off its own minimum, or still the last one's. One k-point can split bonds that should be equal, by as much as 6% for a soft centre in a narrow gap, and so a splitting of that size doesn't show a real distortion. A guest's move off its site may be false too. Orbitals are Kohn–Sham ones at the supercell's one k-point, which misses the band edges, and count from that functional's own valence-band top with no correction for the cell's charge, so they aren't transition levels. The nearest atoms needn't all be bonded.", "host_band_edges_on_r²SCAN+rVV10's_structure_with_the_mean_potentials_aligned": {"r²SCAN+rVV10": {"valence_band_top_eV": 0.0, "conduction_band_bottom_eV": 0.81}, "HSE06": {"valence_band_top_eV": -0.21, "conduction_band_bottom_eV": 0.93}}, "host_static_permittivity_in_r²SCAN_principal_values": [13.2, 13.2, 13.2], "r²SCAN+rVV10": {"moments_and_shares": "within VASP's atomic spheres", "by_charge": {"+2": {"nearest_atoms_Å": {"In": [2.78, 3.11, 3.12], "P": [2.88], "As": [3.14]}, "largest_move_of_a_host_atom_Å": 1.6, "the_cell's_moment_μB": 0, "highest_filled_orbital": {"eV": -0.57, "percent_on_the_guest": 1}, "lowest_empty_orbital": {"eV": 1.24, "percent_on_the_guest": 2}}, "0": {"nearest_atoms_Å": {"In": [2.78, 2.78, 2.79, 2.79], "P": [3.02, 3.03, 3.03, 3.03], "As": [3.04, 3.04]}, "largest_move_of_a_host_atom_Å": 0.21, "the_cell's_moment_μB": 0, "highest_filled_orbital": {"eV": -0.54, "percent_on_the_guest": 3}, "lowest_empty_orbital": {"eV": 2.09, "percent_on_the_guest": 0}}}}, "HSE06": {"moments_and_shares": "Hirshfeld's and Voronoi's, in our DFT code", "by_charge": {"+2": {"nearest_atoms_Å": {"In": [2.78, 3.11, 3.11], "P": [2.87], "As": [3.13]}, "largest_move_of_a_host_atom_Å": 1.61, "the_cell's_moment_μB": 0, "highest_filled_orbital": {"eV": -0.61, "percent_on_the_guest": 1}, "lowest_empty_orbital": {"eV": 1.67, "percent_on_the_guest": 3}}, "0": {"nearest_atoms_Å": {"In": [2.79, 2.79, 2.79, 2.79], "P": [3.01, 3.01, 3.02, 3.02], "As": [3.03, 3.03]}, "largest_move_of_a_host_atom_Å": 0.21, "the_cell's_moment_μB": 0, "highest_filled_orbital": {"eV": -0.58, "percent_on_the_guest": 2}, "lowest_empty_orbital": {"eV": 2.5, "percent_on_the_guest": 1}}}}, "DD-RSH-CAM": {"moments_and_shares": "Hirshfeld's and Voronoi's, in our DFT code", "by_charge": {"+2": {"nearest_atoms_Å": {"In": [2.78, 3.11, 3.11], "P": [2.87], "As": [3.13]}, "largest_move_of_a_host_atom_Å": 1.61, "the_cell's_moment_μB": 0, "highest_filled_orbital": {"eV": -0.6, "percent_on_the_guest": 1}, "lowest_empty_orbital": {"eV": 1.73, "percent_on_the_guest": 3}}, "0": {"nearest_atoms_Å": {"In": [2.79, 2.79, 2.79, 2.79], "P": [3.01, 3.01, 3.01, 3.01], "As": [3.03, 3.03]}, "largest_move_of_a_host_atom_Å": 0.21, "the_cell's_moment_μB": 0, "highest_filled_orbital": {"eV": -0.57, "percent_on_the_guest": 2}, "lowest_empty_orbital": {"eV": 2.53, "percent_on_the_guest": 1}}}}}, "structure": {"host": {"relaxed_in": "r²SCAN+rVV10", "relaxed_by": "our DFT code", "cell": {"a": 5.934}, "sites": [["In", "4e", 0.2539, 0.2539, 0.2539], ["As", "1a", 0, 0, 0], ["P", "3c", 0, 0.5, 0.5]], "starting_structure": "an ordered model of a disordered alloy, made by putting other elements into a structure from the Materials Project or the Crystallography Open Database and relaxing it with the learned potential PET-OMat"}, "defect_in_r²SCAN+rVV10": {"supercell_vectors_Å": [[-5.934, -5.934, 5.934], [-5.934, 5.934, 5.934], [-5.934, 0.0, -11.868]], "the_16_nearest_atoms_from_the_guest_by_charge_Å": {"+2": [["In", 1.1, 1.16, 2.28], ["P", -2.03, -2.02, -0.25], ["In", 0.31, -2.72, -1.48], ["In", -2.7, 0.33, -1.52], ["As", 2.19, 2.25, 0.19], ["P", 1.93, -0.99, -2.71], ["P", -0.98, 1.95, -2.75], ["In", 3.47, 0.43, -1.22], ["In", 0.38, 3.51, -1.22], ["P", 2.06, -0.94, 3.23], ["P", -1.01, 2.12, 3.21], ["In", -2.39, -2.37, 2.16], ["As", 1.97, -3.8, 0.19], ["In", 0.68, 0.67, -4.2], ["As", -3.82, 2.0, 0.13], ["In", 3.55, -2.35, 1.7]], "0": [["In", -1.58, -1.62, -1.62], ["In", 1.59, -1.62, 1.62], ["In", -1.58, 1.62, 1.62], ["In", 1.58, 1.63, -1.62], ["P", -0.02, 0.01, -3.02], ["P", 0.02, 0.01, 3.03], ["P", 0.0, -3.03, 0.0], ["P", 0.0, 3.03, 0.0], ["As", 3.04, 0.02, 0.02], ["As", -3.04, 0.01, -0.02], ["In", 1.43, -1.49, -4.44], ["In", -1.43, -1.49, 4.45], ["In", -1.47, 4.44, -1.5], ["In", 1.47, 4.44, 1.51], ["In", -1.47, 1.52, -4.45], ["In", -1.44, -4.46, 1.5]]}}}, "notes": {"on all the methods": ["Where this defect is positive, the Ar atom itself probably stays neutral, and the carriers lie mostly on the host's atoms, so those levels aren't Ar's own. It wasn't tested whether the same distortion would hold them without the Ar, and no barrier to it was calculated.", "Charges from +2 to −2 were calculated, in a supercell of 48 atoms whose images lie 10.3 Å apart. There, at one mean-value k-point, away from Γ, VASP relaxed 66 defect structures with PBEsol, and then, with r²SCAN+rVV10, the best at each charge that the defect held. A relaxation stops, often at its first step in the second functional, once it is predicted to gain under 4 meV more in the first or 8 meV in the second (16 after its first step), and that gain is counted. One that runs out of steps may have up to 50 meV left. The size correction (after Kumagai and Oba) uses a static permittivity of 13.2. Of the structures in PBEsol, 36 began from random places, at charges of +1 and 0, and three of these came to no usable end. An earlier best structure at each such charge was also relaxed further in PBEsol, towards a tolerance of 0.2 meV. Where PBEsol left other forms near the best there, the lowest few were relaxed in r²SCAN+rVV10 too. Last, five in PBEsol began from the best structure of a nearby charge. That stage, with its finds carried to nearby charges, lowered the first supercell's own state by 2.08 eV at +2 and 0.39 eV at +1.", "Only its likeliest places and some random ones were calculated, so a lower one may have been missed.", "A guest that takes a host atom's site, and leaves that atom between the others, can count as this defect too, but the search often misses such forms. The values aren't compared with those of the two as separate defects, which may cost less.", "Only the nearest neighbours are listed, so longer bonds may be left out.", "Every value leaves out spin–orbit coupling, which in r²SCAN+rVV10 narrows the host's gap by 0.05 eV (6%).", "The host was relaxed with its symmetry kept. On a coarser k-mesh that both codes took, VASP's gap with the supercell's PAW files differs from our DFT code's in HSE06 by −0.004 eV (−0.3%), and in DD-RSH-CAM by −0.033 eV (−2.8%).", "DD-RSH-CAM's share of exact exchange comes from the electronic permittivity in r²SCAN, and wasn't made self-consistent. Fitted to the screening in the random-phase approximation on r²SCAN's bands, its inverse range is 1.20 Å⁻¹.", "The search can still miss a lower structure. In 91 settled defects of a random sample, twelve further random starting structures at each charge that they held lowered the least energy at some Fermi level by over 0.1 eV in 11, in r²SCAN's first supercell. The median of those falls was 0.4 eV (17% of the gap), and the largest 1.9 eV. Counting unstable charges too, 27 of 424 states fell by over 0.1 eV. This record's search had one more round than was tested there, and how often that still misses a structure wasn't measured.", "At a charge of +1, the search's last stage replaced its earlier state, for a gain of under 0.5 eV. That earlier state could still be the lower in a larger supercell or a hybrid.", "To scale any error here, 0.1 eV is 8.7% of this crystal's gap in HSE06. The tests and other runs of ours that the methods' notes cite mostly used earlier builds of the programs."], "on r²SCAN+rVV10": ["Aligned by the mean electrostatic potential, HSE06's valence-band top lies 0.21 eV below r²SCAN+rVV10's, and its conduction-band bottom 0.12 eV above r²SCAN+rVV10's, whose gap is 0.81 eV with the supercell's settings. Unless it is said below, a deep level stays put while those edges move, so its depth changes by that edge's shift.", "With r²SCAN+rVV10, VASP also relaxed the states that are stable or nearly so in a larger supercell, of 96 atoms whose images lie 14.5 Å apart, and corrected them likewise. That changed their energies by −0.23 eV at +2, −0.02 eV at +1 and 0.00 eV at 0. In that cell they and the perfect crystal were last relaxed with four k-points in place of one, which by itself changed their energies by up to 0.05 eV. The results include those changes, while the structures and the relaxation that follows a capture are the first cell's. Any other charge takes the change of the nearest one that was repeated. Counting from the valence-band top, the first cell alone gave (+2/0) at 0.13 eV. A still larger cell might move (+2/0) by up to as much again, either way.", "The level (+2/0) takes more than one electron at once (negative U), and there the charge +1 lies 0.42 eV higher.", "At a charge of 0, it has 4 In at 2.78 Å, 4 P at 3.03 Å and 2 As at 3.04 Å. At a charge of +2, it has 3 In at 2.78 to 3.12 Å, 1 P at 2.88 Å and 1 As at 3.14 Å, and one P atom has moved 1.6 Å away from it.", "At a charge of +1 the defect can capture a hole from the valence-band top, which frees 0.66 eV. The atoms then move, by 13.5 amu^½ Å in mass-weighted distance. Any error in HSE06's gap passes into these energies. This capture is at the level (+2/+1), 0.66 eV above the valence-band top and 0.49 eV below the conduction-band bottom. That isn't among the levels above, since the state at a charge of +1 misses being stable by 0.42 eV where it comes nearest. In that state, with one unpaired electron and 69% of the atoms' spin on one P, it has 2 In at 2.71 to 2.94 Å, 2 P at 2.82 to 3.17 Å and 1 As at 3.21 Å, and one P atom has moved 1.1 Å away from it. With the atoms held, the captured hole's level lies near its band as the supercell's own run has that, which needn't be at the edge from which these energies count. So it may be mixed with that band's states, which would weaken the forces, and the relaxation energy, the phonons' energy, the Huang–Rhys factor, the barrier and any emission aren't settled. In our tests of an earlier version of this method in GaN, emission peaks were 0.15 to 0.9 eV too low, or 4 to 26% of its gap.", "That near the valence-band top, and at so high a charge, (+2/0) may not lie in the gap at all, given the error of the correction for the cell's size.", "With the Fermi level at the valence-band top, the formation energy is 5.96 eV at a charge of −1 and 7.97 eV at −2. By these runs those charges are never stable, and in a larger cell the defect may not keep them.", "The chemical potentials rest on energies at 0 K in r²SCAN+rVV10, by our DFT code, of the elements, the host and any competing phases, each relaxed within its symmetry and searched for lower magnetic states in small cells. Those phases were picked from lists of known and predicted crystals by earlier calculations and learned potentials' estimates, so one may have been missed. Unmeasured cells that seem to be only the host with a little of the guest weren't counted."], "on HSE06": ["Our DFT code then relaxed the perfect cell and five of the defect's structures in HSE06, on the same lattice but without dispersion forces. The perfect cell's atoms hardly moved. The valence-band top and the gap of 1.15 eV are HSE06's by our DFT code for the crystal's own cell, whose atoms were relaxed likewise, but on a k-mesh and with its symmetry kept. That hardly changed the gap.", "At each structure's end our DFT code searched for a lower electronic state, with the net spin free. The atoms were held in that search, so it can miss a state that is lower only once they have moved. For the states that count it found none more than 0.03 eV lower.", "With r²SCAN+rVV10, VASP also relaxed the states that are stable or nearly so in a larger supercell, of 96 atoms whose images lie 14.5 Å apart, and corrected them likewise. That changed their energies by −0.23 eV at +2, −0.02 eV at +1 and 0.00 eV at 0. In that cell they and the perfect crystal were last relaxed with four k-points in place of one, which by itself changed their energies by up to 0.05 eV. HSE06 wasn't run in that cell, and its energies at those charges are given the same changes. A still larger cell might move a level by up to as much again, either way. Any other charge takes the change of the nearest one that was repeated.", "As the Fermi level rises through the gap, the defect's charge goes from +2 to 0. (+2/0) lies 0.29 eV above the valence-band top and 0.86 eV below the conduction-band bottom. It takes more than one electron at once (negative U), and there the charge +1 lies 0.44 eV higher. No negative state was found to be stable in the gap.", "Counting from the valence-band top, the study from r²SCAN+rVV10's energies, in the same gap, has (+2/0) at 0.25 eV.", "At a charge of 0, it has 4 In at 2.79 Å, 4 P at 3.01 Å and 2 As at 3.03 Å. At a charge of +2, it has 3 In at 2.78 to 3.11 Å, 1 P at 2.87 Å and 1 As at 3.13 Å, and one P atom has moved 1.6 Å away from it.", "The defect's own relaxation in HSE06 gained 0.02 eV at +2, 0.01 eV at +1, 0.00 eV at 0, 0.00 eV at −1 and 0.01 eV at −2.", "The following capture's numbers are only for information, and aren't settled, since one of its two states isn't counted as stable. At a charge of +1 the defect can capture a hole from the valence-band top, which frees 0.73 eV. Of that relaxation, 0.02 eV is the correction for the cell's size, mostly for the ions' polarisation beyond it. The motion and its forces are only those within the cell. By the forces that set off that motion, the phonons' mean energy is 9 meV, and so the Huang–Rhys factor is 125. The two states' parabolas cross 0.03 eV up, which is the classical barrier to capture without light. Any error in HSE06's gap passes into these energies. This capture is at the level (+2/+1), 0.73 eV above the valence-band top and 0.41 eV below the conduction-band bottom. That isn't among the levels above, since the state at a charge of +1 misses being stable by 0.44 eV where it comes nearest. In that state, with one unpaired electron and 66% of the atoms' spin on one P, it has 2 In at 2.71 to 2.93 Å, 2 P at 2.81 to 3.16 Å and 1 As at 3.20 Å, and one P atom has moved 1.1 Å away from it.", "That near the valence-band top, and at so high a charge, (+2/0) may not lie in the gap at all, given the error of the correction for the cell's size."], "on DD-RSH-CAM": ["Our DFT code then relaxed the perfect cell and five of the defect's structures in DD-RSH-CAM, on the same lattice but without dispersion forces. The perfect cell's atoms hardly moved. The valence-band top and the gap of 1.18 eV are DD-RSH-CAM's by our DFT code for the crystal's own cell, whose atoms were relaxed likewise, but on a k-mesh and with its symmetry kept. That hardly changed the gap. DD-RSH-CAM's share of exact exchange falls from 100% at short range to 10% at long range, which is the inverse of the crystal's electronic permittivity, and is half way between at 0.4 Å.", "At each structure's end our DFT code searched for a lower electronic state, with the net spin free. The atoms were held in that search, so it can miss a state that is lower only once they have moved. For the states that count it found none more than 0.03 eV lower.", "With r²SCAN+rVV10, VASP also relaxed the states that are stable or nearly so in a larger supercell, of 96 atoms whose images lie 14.5 Å apart, and corrected them likewise. That changed their energies by −0.23 eV at +2, −0.02 eV at +1 and 0.00 eV at 0. In that cell they and the perfect crystal were last relaxed with four k-points in place of one, which by itself changed their energies by up to 0.05 eV. DD-RSH-CAM wasn't run in that cell, and its energies at those charges are given the same changes. A still larger cell might move a level by up to as much again, either way. Any other charge takes the change of the nearest one that was repeated.", "As the Fermi level rises through the gap, the defect's charge goes from +2 to 0. (+2/0) lies 0.31 eV above the valence-band top and 0.87 eV below the conduction-band bottom. It takes more than one electron at once (negative U), and there the charge +1 lies 0.49 eV higher. No negative state was found to be stable in the gap.", "Counting from the valence-band top, the study from r²SCAN+rVV10's energies, in HSE06's gap of 1.1 eV, has (+2/0) at 0.25 eV. That puts (+2/0) 0.90 eV below HSE06's conduction-band bottom.", "At a charge of 0, it has 4 In at 2.79 Å, 4 P at 3.01 Å and 2 As at 3.03 Å. At a charge of +2, it has 3 In at 2.78 to 3.11 Å, 1 P at 2.87 Å and 1 As at 3.13 Å, and one P atom has moved 1.6 Å away from it.", "The defect's own relaxation in DD-RSH-CAM gained 0.01 eV at +2, 0.01 eV at +1, 0.01 eV at 0, 0.01 eV at −1 and 0.01 eV at −2.", "The following capture's numbers are only for information, and aren't settled, since one of its two states isn't counted as stable. At a charge of +1 the defect can capture a hole from the valence-band top, which frees 0.80 eV. Of that relaxation, 0.02 eV is the correction for the cell's size, mostly for the ions' polarisation beyond it. The motion and its forces are only those within the cell. By the forces that set off that motion, the phonons' mean energy is 9 meV, and so the Huang–Rhys factor is 127. The two states' parabolas cross 0.02 eV up, which is the classical barrier to capture without light. Any error in DD-RSH-CAM's gap passes into these energies. This capture is at the level (+2/+1), 0.80 eV above the valence-band top and 0.37 eV below the conduction-band bottom. That isn't among the levels above, since the state at a charge of +1 misses being stable by 0.49 eV where it comes nearest. In that state, with one unpaired electron and 66% of the atoms' spin on one P, it has 2 In at 2.71 to 2.93 Å, 2 P at 2.81 to 3.16 Å and 1 As at 3.20 Å, and one P atom has moved 1.1 Å away from it."]}, "run_times": ["HSE06 single point, with a search for lower states, in our DFT code, 2 runs (48 to 49 atoms): 131 to 427 s each on 8 vCPUs (Intel Xeon).", "HSE06 relaxation, with a search for lower states, in our DFT code, 6 runs (48 to 49 atoms): 169 to 299 s each on 8 vCPUs (AMD EPYC, Intel Xeon).", "HSE06 band edges of the host in our DFT code, 2 runs (8 atoms): 19 to 23 s each on 16 vCPUs (Intel Xeon).", "HSE06 relaxation of the host's own cell in our DFT code (8 atoms): 31 s on 8 vCPUs (Intel Xeon).", "DD-RSH-CAM single point, with a search for lower states, in our DFT code, 2 runs (48 to 49 atoms): 202 to 555 s each on 8 vCPUs (Intel Xeon).", "DD-RSH-CAM relaxation, with a search for lower states, in our DFT code, 6 runs (48 to 49 atoms): 234 to 1,074 s each on 8 vCPUs (AMD EPYC, Intel Xeon).", "DD-RSH-CAM band edges of the host in our DFT code, 2 runs (8 atoms): 21 to 28 s each on 16 vCPUs (AMD EPYC, Intel Xeon).", "DD-RSH-CAM relaxation of the host's own cell in our DFT code (8 atoms): 18 s on 8 vCPUs (AMD EPYC).", "HSE06 single point of a reference in our DFT code (1 atoms): 5 s on 8 vCPUs (AMD EPYC).", "r²SCAN+rVV10 single point, with a search for lower states, in our DFT code, 3 runs (48 to 49 atoms): 34 to 79 s each on 8 vCPUs (AMD EPYC, Intel Xeon).", "r²SCAN+rVV10 single point of a reference in our DFT code (1 atoms): 11 s on 8 vCPUs (Intel Xeon).", "G₀W₀ of the host in our DFT code (8 atoms): 25 s on 16 vCPUs (Intel Xeon).", "G₀W₀ of a doped supercell in our DFT code, 2 runs (49 atoms): 187 to 211 s each on 16 vCPUs (AMD EPYC)."]}